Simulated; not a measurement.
{"formula": "BiIn3S6", "space_group": "P2_1/m", "property": "dielectric response", "method": {"name": "r²SCAN perturbation theory for the field, and r²SCAN+rVV10 finite displacements for the vibrations, at 0 K", "program": "dft", "known_error": "In our tests of r²SCAN on salts of Pb or Bi, without spin–orbit coupling, the static permittivity was typically 17% from the measured one and up to 68% (12 crystals), and no electronic permittivity under 10 was compared with a measurement."}, "notes": ["The indices and the reflectance, at normal incidence, hold well below the gap and above the vibrations, and the polarisability is by Clausius and Mossotti's relation. A single permittivity is a mean over directions, and the single index and the reflectance follow from the mean electronic permittivity. The principal indices are listed lowest first, and the birefringence is their spread.", "Tensors have x along a and y in the plane of a and b, and a Born tensor is that of the atom at its site's listed position, with a row for each direction of the field. An element's sites are numbered in the structure's order.", "The listed frequencies are harmonic, at Γ and transverse, with each degenerate set given once. Stability away from Γ wasn't calculated.", "The remaining notes are on the crystal's structure and ground state.", "Without spin–orbit coupling, the gap in r²SCAN+rVV10 of a compound of Pb, Bi or Po can be far wider than the real one, as it is in PbTe and Bi₂Te₃.", "With spin–orbit coupling a gap in r²SCAN+rVV10 is usually too narrow, so it needn't be nearer the real one than the gap without."], "structure": {"cell": {"a": 10.711, "b": 3.869, "c": 12.47, "beta": 116.81}, "sites": [["Bi", "2e", 0.1004, 0.25, 0.4104], ["In", "2e", 0.2775, 0.25, 0.7884], ["In", "2e", 0.4703, 0.25, 0.3624], ["In", "2e", 0.8807, 0.25, 0.0341], ["S", "2e", 0.0267, 0.25, 0.763], ["S", "2e", 0.1518, 0.25, 0.1072], ["S", "2e", 0.4869, 0.25, 0.7484], ["S", "2e", 0.6606, 0.25, 0.5795], ["S", "2e", 0.664, 0.25, 0.0651], ["S", "2e", 0.8494, 0.25, 0.4053]], "relaxed_in": "r²SCAN+rVV10", "starting_structure": "a calculated one from the Alexandria database"}, "values": {"static_permittivity": 43.4, "electronic_permittivity": 8.4, "ionic_permittivity": 35.0, "refractive_index": 2.9, "principal_refractive_indices": [2.681, 2.946, 3.055], "birefringence": 0.374, "reflectance_below_the_gap": 0.237, "electronic_polarisability_Å3_per_formula_unit": 39.2, "static_permittivity_tensor": [[24.3, 0, -4.0], [0, 83.2, 0], [-4.0, 0, 22.8]], "electronic_permittivity_tensor": [[8.34, 0, -0.62], [0, 9.33, 0], [-0.62, 0, 7.53]], "born_charges_e": [{"site": "Bi", "mean": 4.94, "tensor": [[4.47, 0, -0.34], [0, 6.8, 0], [-0.5, 0, 3.53]]}, {"site": "In1", "mean": 3.57, "tensor": [[3.54, 0, -0.08], [0, 3.96, 0], [0.32, 0, 3.21]]}, {"site": "In2", "mean": 3.54, "tensor": [[3.59, 0, -0.54], [0, 4.22, 0], [0.05, 0, 2.83]]}, {"site": "In3", "mean": 3.66, "tensor": [[3.18, 0, -0.71], [0, 3.94, 0], [-1.32, 0, 3.88]]}, {"site": "S1", "mean": -3.08, "tensor": [[-1.35, 0, 0.16], [0, -4.44, 0], [-0.07, 0, -3.44]]}, {"site": "S2", "mean": -2.32, "tensor": [[-2.07, 0, 0.05], [0, -2.49, 0], [0.52, 0, -2.4]]}, {"site": "S3", "mean": -2.25, "tensor": [[-2.97, 0, 0.66], [0, -2.45, 0], [0.24, 0, -1.33]]}, {"site": "S4", "mean": -2.85, "tensor": [[-3.65, 0, 0.18], [0, -3.2, 0], [0.03, 0, -1.69]]}, {"site": "S5", "mean": -2.13, "tensor": [[-2.02, 0, 0.54], [0, -2.5, 0], [0.29, 0, -1.85]]}, {"site": "S6", "mean": -3.1, "tensor": [[-2.72, 0, 0.1], [0, -3.83, 0], [0.45, 0, -2.74]]}], "infrared_active_frequencies_cm-1": [27, 39, 46, 52, 56, 60, 85, 90, 99, 114, 135, 152, 182, 207, 219, 226, 236, 251, 253, 258, 261, 266, 285, 293, 298, 304, 345], "permittivity_that_each_adds": [2.3, 11.0, 0.94, 0.43, 0.22, 0.95, 0.45, 1.25, 11.5, 0.07, 0.0, 1.58, 0.8, 1.53, 0.22, 0.05, 0.26, 0.5, 0.62, 0.03, 0.11, 0.01, 0.05, 0.02, 0.02, 0.01, 0.06], "other_optical_frequencies_cm-1": [36, 47, 47, 49, 58, 71, 73, 77, 100, 103, 112, 130, 158, 178, 191, 207, 211, 211, 225, 254, 255, 263, 266, 271, 279, 288, 290, 299, 308, 351], "highest_polar_longitudinal_frequency_cm-1": 353}, "ground_state": {"method": "r²SCAN+rVV10", "program": "dft", "energy_above_hull_meV_per_atom": 25, "magnetic_order": "none"}, "notes_on_the_results": {"notes": ["Of the 35.0 that the ions add to the mean permittivity, 11.5 comes from the vibration at 99 cm⁻¹ (kinetic energy 80% S and 15% In) and 11.0 from that at 39 cm⁻¹ (69% In and 30% S). The lowest vibration that adds 0.1 or more is at 27 cm⁻¹ (69% In and 24% S), and adds 2.30. The polar vibrations' mean frequency, weighted by what each adds and taken over inverse squares, is 52 cm⁻¹.", "The lowest optical vibration's kinetic energy is 69% In and 24% S, and the highest one's 91% S.", "The structure's symmetry forbids piezoelectricity."]}, "run_times": {"this_property": ["r²SCAN+rVV10 finite-difference Γ-point phonons with their ground state (20 atoms, 40 k-points): 3.7 min on 16 vCPUs (AMD EPYC).", "r²SCAN DFPT permittivity and Born charges with their ground state (20 atoms, 40 k-points, further k-points of its own for the field's response): 84 s on 16 vCPUs (AMD EPYC).", "Together these used 82 vCPU-minutes."]}}